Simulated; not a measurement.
{"formula": "La2RhGa4Sn2", "space_group": "I4/mmm", "property": "relaxed structure and formation energy", "method": {"name": "r²SCAN", "program": "dft", "known_error": "On alloys and other crystals with few anions or none in our tests, it missed measured formation enthalpies by 0.05 eV per atom and volumes by 1.5% on average. Its competing phases and elements may have used any of our builds. Put on one zero, their energies agreed within 0.13 meV per atom in nine of ten, but about one magnetic run in fifty ended in another state."}, "notes": ["A learned potential took the relaxation's first steps, and DFT finished it. No distortion of lower symmetry was looked for, except any that an order of spins or orbitals brings, so the crystal may be unstable against one.", "The values with spin–orbit coupling rest on a further run, with no atom moved. All the others leave it out.", "The hull is built from a list of measured and predicted phases of these elements, in the same method. Most of those were relaxed by a learned potential and then loosely by DFT, which in a few left the potential's cell as it was.", "In our tests the cohesive energies of 22 transition metals missed by 0.4 eV per atom on average, and a compound carries its elements' errors in proportion.", "The states at the Fermi level are averaged over about 0.1 eV.", "The formation energy is relative to double hcp La, fcc Rh, α-Ga and grey Sn.", "Our list of phases has no other structure of this formula, so none was compared.", "r²SCAN puts grey tin, the reference for Sn, about 0.1 eV per atom too far below white tin, the metal (against the real difference in Mehl et al., arXiv:2010.07168). So a metal's formation energy can be about 0.1 eV too high for each Sn atom, as our fit to measured intermetallics also finds, with a wide scatter. That changes its energy above the hull only where elemental Sn is a competing phase."], "structure": {"cell": {"a": 6.529, "c": 9.263}, "sites": [["La", "4d", 0, 0.5, 0.25], ["Rh", "2a", 0, 0, 0], ["Ga", "8h", 0.2755, 0.2755, 0], ["Sn", "4e", 0, 0, 0.2869]], "relaxed_in": "r²SCAN", "before_relaxation": {"source": "a calculated one from the Alexandria database", "space_group": "I4/mmm", "cell": {"a": 6.557, "c": 9.32}, "sites": [["La", "4d", 0, 0.5, 0.25], ["Rh", "2a", 0, 0, 0], ["Ga", "8h", 0.2751, 0.2751, 0], ["Sn", "4e", 0, 0, 0.2863]]}}, "values": {"formation_energy_eV_per_atom": -0.664, "energy_above_hull_meV_per_atom": 79, "cohesive_energy_eV_per_atom": 4.13, "band_gap_eV": 0.0, "states_at_fermi_level_per_eV_per_atom": 0.42, "unenhanced_sommerfeld_coefficient_mJ_per_K2_per_mol_of_atoms": 0.99, "density_g_per_cm3": 7.54, "volume_Å3_per_atom": 21.94, "magnetic_order": "none", "formation_energy_with_spin_orbit_eV_per_atom": -0.664, "band_gap_with_spin_orbit_eV": 0.0, "states_at_fermi_level_with_spin_orbit_per_eV_per_atom": 0.42, "dimensions_of_bonding": 3, "is_polar": false, "nearest_neighbours_Å": {"Rh–Ga": 2.54, "Rh–Sn": 2.66, "La–Ga": 3.28}, "neighbours": {"La": "8 Ga at 3.28 Å and 4 Sn at 3.28 Å [cuboctahedron]", "Rh": "4 Ga at 2.54 Å and 2 Sn at 2.66 Å", "Ga": "1 Rh at 2.54 Å, 2 Sn at 2.86 Å, 2 Ga at 2.93 Å and 4 La at 3.28 Å", "Sn": "1 Rh at 2.66 Å, 4 Ga at 2.86 Å and 4 La at 3.28 Å"}, "shortest_distances_of_other_pairs_Å": {"Sn–Sn": 3.95}, "lowest_mixture_of_other_formulas": [{"formula": "La2Rh3Ga9", "space_group": "Cmcm", "share_of_atoms": 0.506, "formation_energy_eV_per_atom": -0.75, "structure_is_by_analogy": true}, {"formula": "LaGaSn", "space_group": "P3m1", "share_of_atoms": 0.279, "formation_energy_eV_per_atom": -0.811, "structure_is_from": "Alexandria"}, {"formula": "La2Sn5", "space_group": "Cmmm", "share_of_atoms": 0.181, "formation_energy_eV_per_atom": -0.641, "structure_is_from": "the Materials Project"}, {"formula": "La2RhGa10", "space_group": "I4/mmm", "share_of_atoms": 0.034, "formation_energy_eV_per_atom": -0.608, "structure_is_by_analogy": true}], "energy_above_that_mixture_meV_per_atom": 79}, "notes_on_the_results": {"notes": ["No lower state came from starting with parallel or opposed spins."]}, "run_times": {"relaxation_and_ground_state": ["The learned potential PET-MAD, first guess at the structure, which DFT may not use (9 atoms): 12 s on 4 vCPUs (AMD EPYC).", "r²SCAN single point, 7 runs (9 atoms): from 7 s (6×6×6 k-mesh, light settings) to 14 s (432 k-points) on 4 vCPUs (AMD EPYC), summing to 76 s.", "r²SCAN single point, 3 runs (18 atoms, spin-polarised, light settings): from 9 s (108 k-points) to 11 s (100 k-points) on 16 vCPUs, summing to 29 s.", "r²SCAN relaxation (9 atoms, 200 k-points, 5 steps): 18 s on 4 vCPUs (AMD EPYC).", "r²SCAN relaxation (9 atoms, 432 k-points, 3 steps): 9 s on 16 vCPUs (Intel Xeon).", "r²SCAN single point with band energies (9 atoms, 6×6×6 k-mesh, bands at 106 k-points): 17 s on 4 vCPUs (AMD EPYC).", "r²SCAN single point with density of states (9 atoms, 5×5×5 k-mesh, 10×10×10 k-mesh for the density of states): 11 s on 4 vCPUs (AMD EPYC).", "r²SCAN+SOC single point with density of states (9 atoms, 5×5×5 k-mesh, 10×10×10 k-mesh for the density of states): 21 s on 16 vCPUs (AMD EPYC).", "Together these used 25 vCPU-minutes."]}}